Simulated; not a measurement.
{"formula": "C6H5Cu2N5", "space_group": "P2_1/c", "property": "point defect", "of": {"defect": "O on N's site", "site": ["N", "4e", 0.2876, 0.0591, 0.7822]}, "method": {"name": "r²SCAN+rVV10 supercell at one k-point, searched from several starting structures in PBEsol, corrected for its size, and set against HSE06's band edges", "program": "VASP 6.6.1, with our DFT code for the band edges and the permittivity, and pydefect 0.10.1 for the correction"}, "notes": ["Charges from +1 to −1 were calculated, in a supercell of 144 atoms whose images lie 10.1 Å apart. There, at one mean-value k-point, away from Γ, VASP relaxed twelve defect structures with PBEsol, and then, with r²SCAN+rVV10, the best at each charge that the defect held. A relaxation stops, often at its first step in the second functional, once it is predicted to gain under 4 meV more in the first or 8 meV in the second, and that gain is counted. One that runs out of steps may have up to 50 meV left. The size correction (after Kumagai and Oba) uses a static permittivity of 3.9 to 5.3 by axis. Of three sites it is on the one that is lowest at a charge of +1, by 0.54 and 1.68 eV in PBEsol. Its other charges were started only there, and on another site its levels may differ. Of the five sites that N has, only three were calculated.", "The remaining notes are on the crystal's structure and ground state.", "The gap in r²SCAN+rVV10 is typically 20 to 30% too narrow, by our tests."], "caution": "Some of these results are doubtful; see the notes after them.", "structure": {"cell": {"a": 7.113, "b": 14.735, "c": 7.484, "beta": 92.36}, "sites": [["Cu", "4e", 0.0194, 0.0655, 0.0911], ["Cu", "4e", 0.4738, 0.0586, 0.6077], ["C", "4e", 0.0729, 0.7432, 0.9536], ["C", "4e", 0.1616, 0.0416, 0.8727], ["C", "4e", 0.1812, 0.6637, 0.935], ["C", "4e", 0.3242, 0.6731, 0.3616], ["C", "4e", 0.3388, 0.0466, 0.372], ["C", "4e", 0.4298, 0.7493, 0.8457], ["N", "4e", 0.1051, 0.239, 0.4923], ["N", "4e", 0.1456, 0.6749, 0.4137], ["N", "4e", 0.2089, 0.068, 0.2793], ["N", "4e", 0.2876, 0.0591, 0.7822], ["N", "4e", 0.3568, 0.6671, 0.8827], ["H", "4e", 0.1224, 0.5977, 0.9645], ["H", "4e", 0.1507, 0.1802, 0.4384], ["H", "4e", 0.1654, 0.2025, 0.9527], ["H", "4e", 0.382, 0.607, 0.3317], ["H", "4e", 0.4262, 0.2484, 0.1958]], "relaxed_in": "r²SCAN+rVV10", "starting_structure": "a measured one from the Crystallography Open Database"}, "values": {"host_band_gap_eV": 3.0, "stable_charges": [1, 0], "further_charges_may_be_stable": true, "transition_levels": [{"charges": "+1/0", "above_valence_band_eV": 2.0, "below_conduction_band_eV": 1.0}], "formation_energy_with_fermi_level_at_valence_band_top_eV": {"+1": -0.07, "0": 1.94, "-1": 5.52}, "formation_energy_with_fermi_level_in_mid_gap_eV": 1.43, "growth_for_these_energies": {"chemical_potentials_from_elements_at_0_K_eV": {"O": -2.29, "N": 0.0}, "in_equilibrium_with": ["the phases into which the crystal would decompose, in its place", "elemental C", "solid C₃H₆N₆", "solid NH₄CH₂O₂N from the Materials Project"]}, "unpaired_electrons": {"+1": 0, "0": 1}, "capture_of_a_carrier": {"charge_before": 0, "captures": "hole", "zero_phonon_line_eV": 2.0, "relaxation_energy_eV": 0.27, "mean_phonon_energy_meV": 102, "huang_rhys_factor": null, "classical_barrier_to_nonradiative_capture_eV": 2.75, "emission_peak_if_radiative_eV": 1.73, "emission_width_at_300_K_eV": 0.4}}, "ground_state": {"method": "r²SCAN+rVV10", "program": "our DFT code", "energy_above_hull_meV_per_atom": 219, "magnetic_order": "none"}, "notes_on_the_results": {"notes": ["Aligned by the mean electrostatic potential, HSE06's valence-band top lies 0.81 eV below r²SCAN+rVV10's, and its conduction-band bottom 0.37 eV above r²SCAN+rVV10's, whose gap is 1.82 eV with the supercell's settings. Unless it is said below, a deep level stays put while those edges move, so its depth changes by that edge's shift.", "At a charge of +1, it has 1 C at 1.16 Å, where N had 1 C at 1.17 Å, and lies 0.3 Å off the site. At a charge of 0, with one unpaired electron and 42% of the atoms' spin on one C and one O, it has 1 C at 1.20 Å, where N had 1 C at 1.17 Å, and lies 0.3 Å off the site.", "By these energies the crystal can't form from H₂ and N₂ at 1000 K and 1 bar (−0.71 eV for H and −1.03 eV for N), so, of the growths that its competing phases allow, the one that needs the least of those gases is taken, whether or not it is the best. These energies put the crystal 219 meV per atom above its competing phases of other formulas, so it is taken as level with them, which narrows the chemical potentials' range or fixes them.", "At a charge of 0 the defect can capture a hole from the valence-band top, which frees 2.00 eV. The atoms then move, by 3.4 amu^½ Å in mass-weighted distance, and give 0.27 eV to phonons, so the emission peaks at 1.73 eV. Of that relaxation, 0.06 eV is the correction for the cell's size, mostly for the ions' polarisation beyond it. The motion and its forces are only those within the cell. By the forces that set off that motion, the phonons' mean energy is 102 meV, and so the Huang–Rhys factor is 2.7. That makes the band 0.39 eV wide at half its height in the cold, and 0.40 eV at 300 K. The two states' parabolas cross 2.8 eV up, which is the classical barrier to capture without light. Any error in HSE06's gap passes into these energies. Stiff modes rule the phonons' mean energy, and far softer ones the atoms' motion, so that Huang–Rhys factor can't be trusted. In our tests in GaN, this method's emission peaks were 0.15 to 0.9 eV too low.", "At a charge of −1 the extra electrons spread widely from each of the search's usual starting structures that settled in PBEsol, whose conduction band lies too low. A DX centre isn't ruled out.", "With the Fermi level less than 0.07 eV above the valence-band top its energy is below zero, so it would form until it had pushed the Fermi level back. No growth is in equilibrium with so unstable a crystal. Its own atoms' chemical potentials are on average 0.22 eV higher than those that are used, and one element's may be many times that, which would shift the formation energies, but not the levels.", "At a charge of −1, where it isn't stable, the last carriers may be the band's own, which only so small a cell holds near the defect. Only the nearest neighbours are listed, so longer bonds may be left out. HSE06 often makes so wide a gap too narrow, by a few tenths of an eV or, in the widest, by over 2 eV, so levels may lie further from one edge or both than is given, and one just inside the true gap may be missed. The edges' error also passes into the formation energies of charged states, and of those with a shallow or localised carrier.", "The remaining notes are on the crystal's structure and ground state.", "Its volume ends 7% smaller and its cell's c ends 7% shorter than in the measured structure from which it began."], "on_the_method": {"known_error": "Twenty donors' levels were 0.15 eV from measured ones on average, but the seven deeper than 0.1 eV were 0.4 off and the worst 1.4; formation energies were 0.5 eV off for Schottky and Frenkel pairs, nearly all in halides, and a like calculation of neutral oxygen vacancies was 0.8 eV off."}}, "run_times": {"this_property": ["Our DFT code, r²SCAN single point, 2 runs (72 atoms): 12 s (12 k-points) and 21 s (48 k-points) on 16 vCPUs (AMD EPYC).", "Our DFT code, r²SCAN single point with band energies, 4 runs (72 atoms): from 20 s (12 k-points, bands at 29 k-points) to 31 s (12 k-points, bands at 40 k-points) on 16 vCPUs, summing to 1.8 min.", "Our DFT code, HSE06 single point with band energies (72 atoms, 12 k-points, bands at 2 k-points): 4.9 min on 32 vCPUs (Intel Xeon).", "Our DFT code, r²SCAN DFPT Γ-point phonons, permittivity and Born charges with their ground state (72 atoms, 24 k-points, further k-points of its own for the field's response): 14 min on 16 vCPUs (Intel Xeon).", "pydefect, finite-size charge corrections, 13 runs: 2 to 4 s each on 4 vCPUs, summing to 33 s.", "Its runs, timed or not, include those on the perfect crystal, and any on an element, but not those behind its hull of competing phases."]}}